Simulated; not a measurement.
{"material": "amorphous Ta₀.₇Lu₀.₃O₂.₂ on GaN", "family": "amorphous insulators on GaN and silicon carbide", "design": {"channel": "GaN", "host": "Ta", "guest": "Lu", "share": 0.3, "nitrogen": 0}, "what": "one cell of amorphous Ta₀.₇Lu₀.₃O₂.₂", "formula": "Lu9Ta21O66", "method": "Quenched from the melt with the learned potential PET-MAD, which also gave the vibrations, and relaxed with its cell in r²SCAN (our DFT code). The gap with vibrations is from one snapshot, so its difference from the gap at rest is noisy. A gap is at Γ. It passes over one filled level for every 20 anions, and up to as many empty ones that are spread over fewer than ten atoms. The optical permittivity is from r²SCAN in VASP.", "check_against_measurements": {"summary": "Barriers for holes were compared with 18 photoemission values from three groups, mostly of simple oxides on GaN. A change of insulator within one group's values was 0.63 eV off, against 1.03 eV for predicting no change, but among the metal oxides alone it was hardly better than predicting no change. Barriers for electrons failed the same check (1.6 eV off, no better than no change), and oxynitrides, the interface's own dipole and the other properties are unchecked.", "properties": {"barrier for holes": {"bar": "missed, with an error in a change of 0.63 eV, where 0.5 was allowed and predicting no change gives 1.03", "least_change_taken_as_resolved": "0.65 eV"}}, "failed": {"barrier for electrons": "an error in a change of 1.63 eV, against a bar of 0.50 and 1.60 for predicting no change"}}, "known_limit": "Against 12 measured cases on GaN and SiC, ten of this method's conduction edges were within about 0.8 eV, as often high as low. MgO's was about 3 eV too low, and that of an oxide of Al and Ti 1.5 eV too high. So a change in the barrier for electrons between insulators was no better than predicting none.", "caveats": ["By our own rule, a cell is partly crystallised if its cations' strongest Bragg peak is over half a perfect crystal's. Glassy ones have 0.15 to 0.4 of it, and some lie between.", "The hybrid's gaps of these glasses can miss those of real films by about 2 eV either way. Silica's is 9.9 eV against a measured 8.9 (Afanas'ev and Stesmans, 2000), and MgO's barriers on GaN are 2.3 eV for holes and 0.1 for electrons, against a measured 1.2 and 2.8 (Supardan and colleagues, 2019)."], "quench_ps": 13.8, "partly_crystallised": false, "density_g_cm3": 7.991, "optical_permittivity_zz": 3.968, "gap_ev": {"r2scan": 4.015, "hse06": 5.127, "dielectric_dependent_pbe0": 5.912, "dielectric_dependent_pbe0_with_vibrations": 5.5}, "cations": {"Lu": {"anions_around": 6.667, "median_bond_angstrom": 2.236}, "Ta": {"anions_around": 5.667, "median_bond_angstrom": 1.961}}, "largest_force_left_ev_angstrom": 0.05, "structure_from_learned_potential": {"lattice_angstrom": [[11.029, 0.0, 0.0], [0.0, 11.029, 0.0], [0.0, 0.0, 11.029]], "sites_fractional": [["Lu", 0.3369, 0.9494, 0.8627], ["O", 0.784, 0.1564, 0.0844], ["O", 0.8944, 0.8774, 0.2915], ["O", 0.7842, 0.2101, 0.8161], ["Ta", 0.8204, 0.7747, 0.5763], ["Ta", 0.6701, 0.1698, 0.9434], ["Ta", 0.0802, 0.6326, 0.4835], ["Ta", 0.1014, 0.971, 0.6072], ["O", 0.3265, 0.1653, 0.8792], ["O", 0.9169, 0.4651, 0.8863], ["O", 0.6033, 0.7143, 0.0601], ["Ta", 0.4718, 0.7956, 0.1301], ["O", 0.7272, 0.5224, 0.2686], ["O", 0.1296, 0.3243, 0.8972], ["O", 0.4581, 0.8855, 0.9928], ["Ta", 0.1674, 0.2951, 0.5588], ["Ta", 0.5219, 0.1237, 0.2324], ["O", 0.9894, 0.8298, 0.5697], ["Lu", 0.7127, 0.8206, 0.9046], ["O", 0.698, 0.3833, 0.0104], ["O", 0.5717, 0.8457, 0.7685], ["O", 0.5988, 0.78, 0.2738], ["O", 0.4803, 0.9229, 0.4603], ["O", 0.8929, 0.892, 0.8792], ["O", 0.1788, 0.1374, 0.6235], ["Lu", 0.2273, 0.5692, 0.7844], ["O", 0.7938, 0.7228, 0.7266], ["O", 0.1297, 0.5067, 0.1646], ["Ta", 0.651, 0.2755, 0.6704], ["Lu", 0.3871, 0.329, 0.7911], ["Lu", 0.9621, 0.2894, 0.8068], ["O", 0.481, 0.5681, 0.3977], ["O", 0.8696, 0.3768, 0.389], ["O", 0.3433, 0.7341, 0.8215], ["Lu", 0.1814, 0.354, 0.2799], ["Lu", 0.7565, 0.7074, 0.181], ["O", 0.2038, 0.0041, 0.9912], ["Ta", 0.4869, 0.6771, 0.7538], ["O", 0.3492, 0.4347, 0.2016], ["O", 0.388, 0.9822, 0.6834], ["Ta", 0.7702, 0.5115, 0.4315], ["O", 0.0213, 0.122, 0.9112], ["O", 0.983, 0.9915, 0.1161], ["O", 0.2013, 0.2325, 0.1327], ["O", 0.3449, 0.6814, 0.0991], ["O", 0.1068, 0.7313, 0.3482], ["Ta", 0.5141, 0.7277, 0.4159], ["O", 0.6573, 0.4241, 0.5136], ["O", 0.9079, 0.6069, 0.5087], ["O", 0.1214, 0.4782, 0.4431], ["O", 0.9545, 0.6707, 0.1767], ["O", 0.605, 0.1013, 0.6573], ["Ta", 0.3276, 0.951, 0.3532], ["O", 0.929, 0.4065, 0.1208], ["Ta", 0.0357, 0.9456, 0.9409], ["Ta", 0.1844, 0.1837, 0.9751], ["O", 0.0844, 0.806, 0.0435], ["O", 0.9686, 0.0626, 0.5451], ["O", 0.3772, 0.1183, 0.3412], ["O", 0.5633, 0.2634, 0.8345], ["O", 0.1842, 0.9322, 0.2559], ["O", 0.1633, 0.6553, 0.6247], ["O", 0.6586, 0.0136, 0.909], ["O", 0.7258, 0.4237, 0.7416], ["O", 0.4381, 0.9586, 0.2064], ["Ta", 0.7423, 0.4969, 0.8963], ["O", 0.1273, 0.9293, 0.7745], ["Ta", 0.0471, 0.832, 0.2106], ["Lu", 0.4775, 0.3789, 0.427], ["Ta", 0.9855, 0.5467, 0.0503], ["O", 0.6604, 0.0345, 0.2665], ["Ta", 0.9143, 0.2083, 0.4649], ["O", 0.1316, 0.5771, 0.955], ["O", 0.3438, 0.4607, 0.9339], ["O", 0.9944, 0.3077, 0.6125], ["Ta", 0.5415, 0.9503, 0.6276], ["O", 0.7709, 0.2235, 0.5558], ["O", 0.2949, 0.3244, 0.4443], ["Ta", 0.8201, 0.0115, 0.1911], ["O", 0.533, 0.1686, 0.0721], ["O", 0.4952, 0.7356, 0.5906], ["O", 0.2205, 0.9292, 0.4965], ["O", 0.2238, 0.3921, 0.6867], ["O", 0.0789, 0.2401, 0.4062], ["O", 0.6159, 0.6166, 0.8543], ["Lu", 0.7775, 0.3247, 0.2022], ["O", 0.7045, 0.6826, 0.4637], ["O", 0.7607, 0.8876, 0.0925], ["Ta", 0.2822, 0.5259, 0.0784], ["O", 0.7166, 0.903, 0.5652], ["O", 0.4178, 0.5287, 0.7184], ["O", 0.5833, 0.2734, 0.298], ["O", 0.863, 0.153, 0.3085], ["O", 0.3714, 0.7764, 0.3228], ["O", 0.8195, 0.6282, 0.9997], ["O", 0.4915, 0.3085, 0.6157]]}, "structure_after_r2scan": {"lattice_angstrom": [[11.39, -0.061, -0.14], [-0.061, 10.747, 0.29], [-0.14, 0.29, 10.927]], "sites_fractional": [["Lu", 0.3132, 0.9661, 0.8435], ["O", 0.7929, 0.1615, 0.0851], ["O", 0.9115, 0.8927, 0.308], ["O", 0.7815, 0.1986, 0.8164], ["Ta", 0.8191, 0.7588, 0.5893], ["Ta", 0.6757, 0.1726, 0.9484], ["Ta", 0.0697, 0.6233, 0.4908], ["Ta", 0.0961, 0.9584, 0.6055], ["O", 0.3148, 0.1797, 0.8644], ["O", 0.9276, 0.4874, 0.8943], ["O", 0.6039, 0.7408, 0.0355], ["Ta", 0.4727, 0.8063, 0.1078], ["O", 0.7174, 0.5169, 0.2682], ["O", 0.1196, 0.3491, 0.8617], ["O", 0.4339, 0.9085, 0.9778], ["Ta", 0.1694, 0.2886, 0.5606], ["Ta", 0.5291, 0.1129, 0.2367], ["O", 0.9826, 0.814, 0.5756], ["Lu", 0.7288, 0.8314, 0.8983], ["O", 0.7185, 0.3879, 0.0031], ["O", 0.5804, 0.8373, 0.7725], ["O", 0.5833, 0.7608, 0.263], ["O", 0.4958, 0.9296, 0.4519], ["O", 0.8963, 0.9115, 0.8606], ["O", 0.1746, 0.1235, 0.6298], ["Lu", 0.2219, 0.5493, 0.7905], ["O", 0.7939, 0.692, 0.7435], ["O", 0.1348, 0.5277, 0.1748], ["Ta", 0.6587, 0.2726, 0.6672], ["Lu", 0.4064, 0.3367, 0.7831], ["Lu", 0.9421, 0.3101, 0.796], ["O", 0.4851, 0.5567, 0.4126], ["O", 0.8679, 0.3791, 0.3902], ["O", 0.3397, 0.7325, 0.8238], ["Lu", 0.1712, 0.3537, 0.28], ["Lu", 0.7441, 0.7, 0.1718], ["O", 0.1915, 0.0208, 0.9814], ["Ta", 0.4795, 0.6791, 0.7629], ["O", 0.3444, 0.4291, 0.2146], ["O", 0.4014, 0.9811, 0.6767], ["Ta", 0.7647, 0.5068, 0.4337], ["O", 0.0159, 0.1409, 0.9024], ["O", 0.9834, 0.9967, 0.1141], ["O", 0.1858, 0.2654, 0.1084], ["O", 0.3577, 0.6794, 0.1038], ["O", 0.1009, 0.732, 0.3578], ["Ta", 0.5099, 0.7224, 0.417], ["O", 0.6599, 0.4083, 0.5174], ["O", 0.9024, 0.5926, 0.5165], ["O", 0.1189, 0.4706, 0.4483], ["O", 0.9423, 0.6768, 0.1889], ["O", 0.6139, 0.0991, 0.6523], ["Ta", 0.321, 0.9464, 0.3532], ["O", 0.9382, 0.4194, 0.1332], ["Ta", 0.0299, 0.9572, 0.9435], ["Ta", 0.175, 0.2075, 0.9535], ["O", 0.0694, 0.8021, 0.0432], ["O", 0.9662, 0.0531, 0.5502], ["O", 0.3801, 0.117, 0.3307], ["O", 0.5762, 0.2729, 0.8321], ["O", 0.1884, 0.9282, 0.2471], ["O", 0.1533, 0.6465, 0.6314], ["O", 0.6533, 0.0121, 0.9237], ["O", 0.7608, 0.4193, 0.7377], ["O", 0.4371, 0.9486, 0.2079], ["Ta", 0.7532, 0.5122, 0.8834], ["O", 0.1227, 0.9204, 0.7761], ["Ta", 0.0419, 0.8341, 0.2151], ["Lu", 0.4671, 0.3609, 0.4173], ["Ta", 0.9913, 0.5639, 0.0549], ["O", 0.6669, 0.0188, 0.2621], ["Ta", 0.9167, 0.2086, 0.4698], ["O", 0.139, 0.5802, 0.962], ["O", 0.3388, 0.4534, 0.9419], ["O", 0.0022, 0.3065, 0.6095], ["Ta", 0.5473, 0.9449, 0.6227], ["O", 0.7864, 0.221, 0.5694], ["O", 0.2883, 0.3105, 0.4413], ["Ta", 0.8245, 0.0129, 0.1996], ["O", 0.5427, 0.1725, 0.077], ["O", 0.4994, 0.7389, 0.5941], ["O", 0.2164, 0.9314, 0.4939], ["O", 0.2414, 0.3827, 0.6771], ["O", 0.0746, 0.232, 0.4054], ["O", 0.6025, 0.59, 0.856], ["Lu", 0.7837, 0.33, 0.2011], ["O", 0.7064, 0.6793, 0.468], ["O", 0.778, 0.8853, 0.0985], ["Ta", 0.282, 0.5255, 0.0828], ["O", 0.725, 0.8933, 0.5821], ["O", 0.41, 0.5319, 0.7162], ["O", 0.5889, 0.2608, 0.3057], ["O", 0.8575, 0.1561, 0.3133], ["O", 0.3582, 0.7692, 0.3581], ["O", 0.8175, 0.6409, 0.9987], ["O", 0.4962, 0.3024, 0.6124]]}, "run_times": ["r²SCAN and HSE06 on the channel's crystal in our DFT code (4 atoms): 11 s on 16 vCPUs (Intel Xeon).", "melt, quench and vibrations of the glass with PET-MAD, 6 runs (96 atoms): 981 to 3,598 s each on 4 vCPUs (AMD EPYC, Intel Xeon).", "r²SCAN relaxation of the glass in our DFT code, 6 runs (96 atoms): 207 to 634 s each on 16 vCPUs (AMD EPYC, Intel Xeon).", "levels of the glass in our DFT code, once with HSE06 and twice with dielectric-dependent PBE0, 6 runs (96 atoms): 291 to 834 s each on 16 vCPUs (AMD EPYC, Intel Xeon).", "melt and quench of the insulator on the channel with PET-MAD, 10 runs (273 atoms): 952 to 2,759 s each on 16 vCPUs (AMD EPYC, Intel Xeon).", "r²SCAN relaxation of the stack in our DFT code, 10 runs (363 atoms): 328 to 867 s each on 16 vCPUs (Intel Xeon)."]}